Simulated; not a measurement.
{"formula": "WO3", "space_group": "P-42_1m", "property": "large polarons", "method": {"name": "r²SCAN, by Fröhlich's model and Feynman's solution of it, from the band masses, the Born charges and the vibrations at Γ", "program": "dft", "known_error": "In our tests on six simple semiconductors and halides, the electrons' coupling lay within 20% of the value that follows from measurements in five (listed by Devreese, arXiv:cond-mat/0004497) and was half of it in CuCl (whose measured phonon we took from memory), and holes, edges of d or f bands and compounds of Pb, Bi or Po weren't tested."}, "notes": ["Spin–orbit coupling is left out. Where the edge is made of the p, d or f levels of W, it can change a mass severalfold, and the other values change with the mass.", "Masses are in electron masses, at the polar phonons' energy from each band edge, and α is the Fröhlich coupling. The model leaves out short-range forces, which can trap a carrier whatever its α.", "The remaining notes are on the crystal's structure and ground state.", "The gap in r²SCAN is typically 20 to 30% too narrow, by our tests."], "caution": "Some of these results are doubtful; see the notes after them.", "values": {"electron_frohlich_coupling": null, "electron_polaron_binding_meV": null, "electron_polaron_mass_m_e": null, "hole_frohlich_coupling": null, "hole_polaron_binding_meV": null, "hole_polaron_mass_m_e": null, "mean_longitudinal_polar_phonon_meV": null}, "structure": {"cell": {"a": 7.563, "c": 3.901}, "sites": [["W", "4e", 0.2309, 0.7309, 0.0598], ["O", "4e", 0.2438, 0.7438, 0.5093], ["O", "8f", 0.0057, 0.2509, 0.005]], "relaxed_in": "r²SCAN", "starting_structure": "a calculated one from the Materials Project"}, "ground_state": {"method": "r²SCAN", "program": "dft", "energy_above_hull_meV_per_atom": 0, "magnetic_order": "none"}, "notes_on_the_results": {"notes": ["A vibration at Γ is imaginary, at 55i cm⁻¹, so the crystal would distort. That vibration's kinetic energy is 99% O.", "ε∞ is 5.17. What follows is for the undistorted crystal, and leaves out any vibration that stays imaginary with the long wave's own field. By the others, 1/ε∞ − 1/ε₀, as a mean over directions, is 0.150. The longitudinal polar modes that screen most lie between 49 and 123 meV. Of all this, only ε∞ counts as a value.", "Electrons, at Γ: the conductivity mass is 0.42, and α uses ⟨√m⟩² = 0.54. Summed over the polar modes, α is 1.36, and with a mean phonon of 90 meV the length √(ħ/2mω) is 8.9 Å. The polaron is bound by 125 meV, and its mass is 0.60. With the band's anisotropy, the coupling is taken to add to the polaron's mass as α = 1.95 would in a round band. By direction and band, the masses run from about 0.26 to 4.8 or more, so one mass stands for them only roughly. None of these numbers for the electrons counts as a value, since the crystal would distort.", "Holes, at Z: the conductivity mass is 1.8, and α uses ⟨√m⟩² = 2.3. Summed over the polar modes, α is 2.81, and with a mean phonon of 90 meV the length √(ħ/2mω) is 4.3 Å. The polaron is bound by 263 meV, and its mass is 4.4. With the band's anisotropy, the coupling is taken to add to the polaron's mass as α = 3.97 would in a round band. By direction and band, the masses run from about 1.1 to 22 or more, so one mass stands for them only roughly. So heavy a carrier, with so short a length, may really be a small polaron, which this model doesn't describe. None of these numbers for the holes counts as a value, since the crystal would distort."]}, "run_times": {"this_property": ["r²SCAN DFPT Γ-point phonons, permittivity and Born charges with their ground state (16 atoms, 72 k-points, 360-point k-mesh for the field's response in a reduced basis): 3.1 min on 16 vCPUs (AMD EPYC).", "r²SCAN single point with band energies, 2 runs (16 atoms, 54 k-points, bands at 49 k-points): 14 s each on 4 vCPUs (AMD EPYC).", "Together these used 51 vCPU-minutes."]}}